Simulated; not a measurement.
{"formula": "Ta6W5Al", "space_group": "Immm", "property": "orbital make-up of the electronic states", "method": {"name": "r²SCAN, with Löwdin's projections of the states", "program": "our DFT code", "known_error": "In our tests on 61 crystals, our DFT code and VASP agreed within 0.05 eV on a centre and 1 point on a share nine times in ten, but another choice of orbitals often changes a share by 10 to 60% of itself, and typically moves a centre by 0.1 eV, or by 0.3 for an early metal's d and 0.7 for a metal's p."}, "notes": ["Our DFT code projects the states on free atoms' orbitals, made orthogonal by Löwdin's method, and our own script averages over energy, so counts and shares are approximate.", "A shell's centre is the mean energy of the middle 80% of its filled states, over all its element's atoms, and its marks are the means around their 10% and 90% points. Its count includes its share of the bonds, so a formally empty shell has one too.", "Energies are from the Fermi level, and states are counted down to −17 eV. A shell may have gaps between its marks, so its centre is a mean and needn't be a level. Weight in a distant band can pull a mark far out, and the centre too.", "Densities of states are of both spins, and are converged to about 5%, except beside narrow peaks and in dips. Those at the Fermi level are averaged over about 0.1 eV, so beside a steep edge they take in its tail.", "The rest of the states lies in shells that aren't named, such as most elements' outer s, or in no orbital, as between the atoms. Most metals' empty p shells aren't projected on, so their neighbours' counts and shares take in part of that weight.", "These states are calculated without spin–orbit coupling, which would split Ta 5d and W 5d."], "structure": {"cell": {"a": 4.548, "b": 6.459, "c": 13.731}, "sites": [["Ta", "4g", 0, 0.2431, 0], ["Ta", "8l", 0, 0.2528, 0.3321], ["W", "2b", 0, 0.5, 0.5], ["W", "4i", 0, 0, 0.1682], ["W", "4j", 0.5, 0, 0.3394], ["Al", "2c", 0.5, 0.5, 0]], "relaxed_in": "r²SCAN", "starting_structure": "a calculated one from the Alexandria database"}, "values": {"filled_shells": {"Ta 5d": {"electrons_per_atom": 4.0, "centre_eV": -2.22, "lower_mark_eV": -4.5, "upper_mark_eV": -0.5}, "W 5d": {"electrons_per_atom": 5.0, "centre_eV": -2.07, "lower_mark_eV": -4.2, "upper_mark_eV": -0.5}, "Al 3p": {"electrons_per_atom": 2.4, "centre_eV": -3.11, "lower_mark_eV": -5.8, "upper_mark_eV": -0.8}}, "states_at_the_fermi_level_per_eV_per_atom": 0.63, "mean_states_per_eV_per_atom_in_ranges_from_the_fermi_level": {"−1.5 to 0 eV": 1.12, "−0.3 to 0 eV": 0.77, "0 to 0.3 eV": 0.51, "0 to 1.5 eV": 0.42}, "shares_at_the_fermi_level_percent": {"Ta 5d": 39, "W 5d": 37, "Al 3p": 4, "the rest": 20}, "states_at_the_fermi_level_per_eV_per_atom_of_its_element": {"Ta 5d": 0.49, "W 5d": 0.56, "Al 3p": 0.29}}, "ground_state": {"method": "r²SCAN", "program": "our DFT code", "energy_above_hull_meV_per_atom": 36, "magnetic_order": "none"}, "notes_on_the_results": {"notes": ["Within 1.5 eV of the Fermi level the density of states, per eV and atom and averaged over about 0.1 eV, is highest (1.30) at −1.05 eV. It stays above half of that from −2.48 to −0.03 eV, which reaches beyond those 1.5 eV. Within 1.5 eV of the Fermi level it is lowest (0.31) at +0.80 eV."]}, "run_times": {"this_property": ["Our DFT code, r²SCAN single point with density of states (12 atoms, 8×8×8 k-mesh, 15×15×15 k-mesh for the density of states): 69 s on 16 vCPUs (Intel Xeon)."]}}